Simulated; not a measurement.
{"formula": "ZrNiBi", "space_group": "F-43m", "property": "dilute substitutional solute", "of": {"solute": "Sn"}, "method": {"name": "r²SCAN supercell, relaxed in a fixed cell and corrected for its strain", "program": "dft", "known_error": "In pure non-magnetic metals, plain r²SCAN missed 22 measured heats of solution by 0.13 eV on average and up to 0.5, 32 changes of volume by 0.6 Å³ and up to 3.8, with transition metals' the worst, and 18 bindings with a vacancy by 0.07 eV and up to 0.2, and all three heats at saturation were 0.3 to 0.7 eV too high; no compound was checked."}, "notes": ["One atom of Sn took the place of one of Bi or Zr or Ni in a supercell of 48 atoms that repeats every 10.8 Å, and the atoms were relaxed in the fixed cell. Each of three unlike sites was calculated.", "The values leave out spin–orbit coupling.", "The remaining notes are on the crystal's structure and ground state.", "A real form can lie above another if it is made at high pressure or temperature. DFT can also misrank two forms, as r²SCAN puts rutile above anatase, and hcp Co above bcc."], "values": {"replaces": "Bi", "heat_of_solution_from_its_element_eV": -1.7, "chemical_potential_of_the_replaced_atom_for_that_heat_from_its_element_eV": -0.38, "heat_of_solution_at_saturation_eV": -0.43, "change_of_volume_Å3_per_solute_atom": -4.2}, "structure": {"cell": {"a": 6.24}, "sites": [["Zr", "4a", 0, 0, 0], ["Ni", "4c", 0.25, 0.25, 0.25], ["Bi", "4b", 0.5, 0.5, 0.5]], "relaxed_in": "r²SCAN", "starting_structure": "a calculated one from the Materials Project"}, "ground_state": {"method": "r²SCAN", "program": "dft", "energy_above_hull_meV_per_atom": 88, "magnetic_order": "none"}, "notes_on_the_results": {"notes": ["Its heat of solution on Bi is −1.70 eV, counted from grey Sn (space group Fd-3m), so dissolving it gives off heat. By these energies the host lies above a mixture of other phases, and so can't grow in equilibrium. The conditions that those would set stand in for its growth, with a chemical potential, counted from the element at 0 K, of −0.38 eV for Bi. The heat would be 0.60 eV on Zr and 3.91 eV on Ni. At saturation the heat on Bi is −0.43 eV, with chemical potentials, counted from the elements at 0 K, of −1.27 eV for Sn and −0.38 eV for Bi, in equilibrium with solid ZrNi₃ from the Materials Project, solid Zr₅NiBi₃ (structure by analogy), solid Zr₃Ni₄Bi₄ from OQMD and solid ZrNiSn from the Materials Project. That heat depends on how stable solid Zr₅NiBi₃ and solid Zr₃Ni₄Bi₄ really are, for which only a predicted structure was used. With little or no cost even then, it may dissolve far beyond the dilute limit, or form a compound that isn't listed. The host lies 88 meV per atom above its competing phases of other formulas, and is taken as level with them for the chemical potentials, which is a convention: setting them by the host and some of those phases could move a heat by many times that much. r²SCAN puts grey tin about 0.1 eV too low beside the metal, which raises a heat that is counted from it.", "With the Sn on Bi, relaxing moves the nearest atoms: 4 Ni by 0.05 Å inwards; 6 Zr by 0.05 Å inwards. The Sn stays on the site, and as nearest neighbours has 4 Ni at 2.65 Å and 6 Zr at 3.07 Å. By the cell's stress and the host's bulk modulus, each atom of Sn would shrink the crystal by 4.2 Å³, or 21% of a mean atom's volume. This state has no moments, and no run started with one on the solute.", "On Zr the Sn would change the volume by +6.8 Å³, and has 4 Ni at 2.74 Å and 6 Bi at 3.13 Å. On Ni it would change the volume by +29.8 Å³, and has 4 Zr at 2.84 Å and 4 Bi at 2.96 Å.", "No site between the atoms was calculated. Each cell was relaxed again after the Sn had been pushed 0.3 Å off its place, so that no symmetry could hold it. That gained no more than 0.02 eV. A lower form may still have been missed. Zero-point motion and the entropy of vibrations are left out.", "The remaining notes are on the crystal's structure and ground state.", "Another structure of this formula, one from Alexandria in space group Pmma, lies 43 meV per atom below the crystal."]}, "run_times": {"this_property": ["Choice of a supercell: 3 s on 16 vCPUs (AMD EPYC).", "r²SCAN single point, 3 runs (3 atoms, 3,456 k-points): 13 to 17 s each on 4 vCPUs (Intel Xeon), summing to 46 s.", "r²SCAN single point, 6 runs (48 atoms): from 23 s (3×3×3 k-mesh, spin-polarised) to 3.3 min (6×6×6 k-mesh) on 16 vCPUs, summing to 9.1 min.", "r²SCAN relaxation in a fixed cell, 9 runs (48 atoms, 3×3×3 k-mesh): from 13 s (3 steps) to 3.1 min (7 steps) on 16 vCPUs, summing to 8.2 min.", "Together these used 4.7 vCPU-hours.", "Its runs, timed or not, include those on the perfect crystal, but not any shared ones behind its elements' energies and its competing phases."]}}